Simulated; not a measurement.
{"formula": "BaLaAgSeS2", "space_group": "Cmcm", "property": "band gap under pressure", "method": {"name": "r²SCAN+rVV10, from cells of slightly less and more volume with the shape and atoms relaxed, at 0 K", "program": "dft", "known_error": "In our tests of r²SCAN on nine mostly stiff crystals without moments, the gap's dE/d ln V was on average 1.0 eV from the measured one and its dE/dP 7 meV per GPa, though a soft crystal's error per GPa can be many times that."}, "notes": ["The remaining notes are on the crystal's structure and ground state.", "r²SCAN+rVV10 puts Cu's and Ag's filled d levels too high, so such a compound's gap is typically 0.6 to 1.1 eV too narrow, and can close."], "caution": "Some of these results are doubtful; see the notes after them.", "values": {"gap_slope_with_pressure_meV_per_GPa": -3.0, "gap_slope_with_log_volume_eV": 0.13, "least_direct_gap_slope_with_log_volume_eV": -0.22, "hydrostatic_bulk_modulus_GPa": 44.6}, "structure": {"cell": {"a": 4.264, "b": 13.93, "c": 11.003}, "sites": [["Ag", "4c", 0, 0.4732, 0.25], ["Ba", "4c", 0, 0.759, 0.25], ["La", "4a", 0, 0, 0], ["Se", "4c", 0, 0.0873, 0.25], ["S", "8f", 0, 0.3659, 0.0652]], "relaxed_in": "r²SCAN+rVV10", "starting_structure": "a calculated one from the Open Quantum Materials Database"}, "ground_state": {"method": "r²SCAN+rVV10", "program": "dft", "energy_above_hull_meV_per_atom": 22, "band_gap_eV": 2.05, "magnetic_order": "none"}, "notes_on_the_results": {"notes": ["With 2% less and more volume (steps of 0.02 in ln V), and the shape and atoms relaxed, the pressure changes by +0.94 and −0.85 GPa, which is a bulk modulus of 44.6 GPa. Each 1% of volume changes a by 0.19%, b by 0.44% and c by 0.37%.", "The r²SCAN+rVV10 gap changes by −4 meV when squeezed and by +1 meV when stretched, so dE/d ln V is 0.13 eV and dE/dP is −3.0 meV per GPa. The two sides differ, so that slope is rough.", "The least direct gap changes by +3 meV when squeezed and by −6 meV when stretched, so its dE/d ln V is −0.22 eV and its dE/dP is 5.0 meV per GPa. The two sides differ, so that slope is rough.", "In this method a strain lowers the structure's energy, so it is mechanically unstable, and these results are for it with its symmetry kept.", "A slope of under 1 eV in the volume is within the method's error, so even its sign is unsure."]}, "run_times": {"this_property": ["r²SCAN+rVV10 relaxation in a fixed cell, 6 runs (12 atoms, 144 k-points): from 10 s (1 step) to 24 s (5 steps) on 16 vCPUs (AMD EPYC), summing to 1.7 min.", "r²SCAN+rVV10 single point with band energies, 3 runs (12 atoms, bands at 54 k-points): from 9 s (48 k-points) to 11 s (40 k-points) on 16 vCPUs (AMD EPYC), summing to 30 s.", "Together these used 35 vCPU-minutes."]}}